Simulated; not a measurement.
{"formula": "C9H13F6N2O2PRu", "space_group": "P1", "property": "effective masses", "method": {"name": "r²SCAN+rVV10 without spin–orbit coupling or phonons, as the bare bands' conductivity masses, averaged over each edge's carriers at 300 K", "program": "The DFT code and BoltzTraP2 26.3.1"}, "notes": ["A carrier's mass is the harmonic mean over directions.", "The distance to the next band is the least at one k-point, among the states within 0.1 eV of the edge.", "A density-of-states mass gives the effective density of states at 300 K, and can lie under the conductivity mass where a band isn't parabolic.", "Values are capped at 50 mₑ. A heavier mass is only rough, and the interpolation's noise can make it far too light.", "Coordinates of k are in the reciprocal axes of the conventional cell.", "The remaining notes are on the crystal's structure and ground state.", "In a crystal of molecules, the gap in r²SCAN+rVV10 was typically 35 to 45% narrower than by G₀W₀ in our tests."], "caution": "Some of these results are doubtful; see the notes after them.", "values": {"electron_mass_mₑ": 33, "electron_masses_by_direction_mₑ": {"at 6° from [101]": 15, "at 6° from the normal to the ac plane": "over 50", "at 14° from a": "over 50"}, "electron_density_of_states_mass_mₑ": 14, "effective_density_of_conduction_states_at_300_K_per_cm3": 1.4e+21, "conduction_bottom_at": "zone-boundary point k = (0.5, 0, −0.5)", "distance_to_the_next_conduction_band_eV": 0.17, "hole_mass_mₑ": 32, "hole_masses_by_direction_mₑ": {"along [101]": 11, "at 19° from a": "over 50", "at 2° from the normal to the ac plane": "over 50"}, "hole_density_of_states_mass_mₑ": 15, "effective_density_of_valence_states_at_300_K_per_cm3": 1.5e+21, "valence_top_at": "zone-boundary point k = (0.5, 0, 0)", "distance_to_the_next_valence_band_eV": 0.07}, "structure": {"cell": {"a": 6.266, "b": 9.165, "c": 11.614, "alpha": 99.1, "beta": 103.52, "gamma": 95.35}, "sites": [["N", "1a", -0.0075, -0.0011, 0.0054], ["N", "1a", 0.0319, 0.7561, 0.8526], ["N", "1a", 0.6157, 0.4923, 0.2863], ["N", "1a", 0.7361, 0.2767, 0.139], ["H", "1a", 0.0411, 0.1096, 0.0432], ["H", "1a", 0.1196, 0.949, 0.5877], ["H", "1a", 0.1627, 0.7275, 0.8203], ["H", "1a", 0.1625, 0.2631, 0.36], ["H", "1a", 0.2162, 0.2022, 0.7204], ["H", "1a", 0.1934, 0.6713, 1.0061], ["H", "1a", 0.1996, 0.914, 0.1485], ["H", "1a", 0.4255, 0.5601, 0.1291], ["H", "1a", 0.463, 0.1566, 0.485], ["H", "1a", 0.5225, 0.5369, 0.3403], ["H", "1a", 0.5185, 0.8825, 0.7071], ["H", "1a", 0.5615, 0.3678, -0.0088], ["H", "1a", 0.6148, 0.1344, 0.836], ["H", "1a", 0.6553, 0.1757, 0.0905], ["H", "1a", 0.7024, 0.3996, 0.5689], ["H", "1a", 0.5721, 0.9653, 0.3372], ["H", "1a", 0.7532, 0.5678, 0.3003], ["H", "1a", 0.7857, 0.4883, 0.0944], ["H", "1a", 0.7767, 0.7884, 0.587], ["H", "1a", 0.8423, 0.9658, 0.0212], ["H", "1a", 0.8978, 0.2802, 0.135], ["H", "1a", 0.9611, 0.3003, 0.8385], ["H", "1a", 0.8986, 0.6817, 0.8041], ["H", "1a", 0.9207, 0.7118, 0.0028], ["H", "1a", 0.9205, 0.0165, 0.2776], ["H", "1a", 1.0523, 0.4539, 0.5042], ["Ru", "1a", 0.687, 0.2767, 0.3145], ["Ru", "1a", 0.9951, 0.9783, 0.8222], ["C", "1a", 0.0055, -0.0071, 0.6367], ["C", "1a", 0.0196, 0.2361, 0.3939], ["C", "1a", 0.0577, 0.1371, 0.7104], ["C", "1a", 0.0762, 0.7491, 0.9827], ["C", "1a", 0.1639, 0.9073, 0.0514], ["C", "1a", 0.3062, 0.336, 0.1438], ["C", "1a", 0.3715, 0.9618, 0.0144], ["C", "1a", 0.4905, 0.4623, 0.1584], ["C", "1a", 0.6213, 0.1763, 0.4638], ["C", "1a", 0.6473, 0.4024, 0.0861], ["C", "1a", 0.6621, 0.9554, 0.7037], ["C", "1a", 0.7179, 0.0999, 0.7763], ["C", "1a", 0.6836, 0.0666, 0.3804], ["C", "1a", 0.7567, 0.3139, 0.5113], ["C", "1a", 0.8093, 0.9025, 0.6353], ["C", "1a", 0.9137, 0.1933, 0.7785], ["C", "1a", 0.8819, 0.0962, 0.3464], ["C", "1a", 0.9562, 0.3445, 0.4749], ["P", "1a", 0.1829, 0.721, 0.3562], ["P", "1a", 0.4623, 0.5357, 0.7592], ["O", "1a", 0.1289, 0.3239, 0.0668], ["O", "1a", 0.3311, 0.0114, 0.9146], ["O", "1a", 0.3555, 0.2394, 0.2118], ["O", "1a", 0.5596, 0.9559, 0.075], ["F", "1a", 0.0225, 0.6973, 0.4443], ["F", "1a", 0.1294, 0.5435, 0.2983], ["F", "1a", 0.2364, 0.8965, 0.4126], ["F", "1a", 0.2538, 0.6011, 0.6834], ["F", "1a", 0.3076, 0.4676, 0.8364], ["F", "1a", 0.3411, 0.7435, 0.2667], ["F", "1a", 0.3912, 0.6878, 0.4553], ["F", "1a", 0.4036, 0.3825, 0.6615], ["F", "1a", 0.5223, 0.6907, 0.8569], ["F", "1a", 0.6186, 0.605, 0.682], ["F", "1a", 0.6743, 0.474, 0.8351], ["F", "1a", 0.9722, 0.7498, 0.2549]], "relaxed_in": "r²SCAN+rVV10", "starting_structure": "a measured one from the Crystallography Open Database"}, "ground_state": {"method": "r²SCAN+rVV10", "program": "dft", "energy_above_hull_meV_per_atom": 150, "magnetic_order": "none"}, "notes_on_the_results": {"notes": ["Electrons, whose edge lies at the zone-boundary point k = (0.5, 0, −0.5): 15.3 mₑ at 6° from [101], 52 at 6° from the normal to the ac plane and 200 at 14° from a, with a harmonic mean of 33.5. Their density-of-states mass, with all bands and valleys, is 14.4 mₑ. At the edge's own wavevector, the next band lies 0.29 eV higher. Among the states within 0.1 eV of the edge, that vertical distance falls to about 0.17 eV.", "Holes, whose edge lies at the zone-boundary point k = (0.5, 0, 0): 11.2 mₑ along [101], 250 at 19° from a and 600 at 2° from the normal to the ac plane, with a harmonic mean of 31.6. Their density-of-states mass, with all bands and valleys, is 15.0 mₑ. At the edge's own wavevector, the next band lies 0.17 eV lower. Among the states within 0.1 eV of the edge, that vertical distance falls to about 0.07 eV.", "HSE06 puts the valence top at zone-boundary point k = (0, 0, 0.5), so the holes' masses may differ from these.", "The remaining notes are on the crystal's structure and ground state.", "The crystal's relaxation moved far from the starting structure.", "Its volume ends 6% smaller than in the measured structure from which it began. The calculation leaves out thermal and zero-point expansion."], "on_the_method": {"known_error": "We have no test on crystals of molecules or on bands as narrow as its electrons' and holes', whose masses depend strongly on the functional, and whose real carriers often hop as small polarons."}}, "run_times": {"this_property": ["r²SCAN+rVV10 single point with band energies, 4 runs (68 atoms, 16 k-points): from 23 s (bands at 43 k-points) to 3.2 min (bands at 238 k-points) on 16 vCPUs, summing to 8.7 min.", "BoltzTraP2, band interpolation and Boltzmann transport (68 atoms, 10 bands, 241 irreducible k-points): 3 s on 4 vCPUs (AMD EPYC).", "Together these used 2.3 vCPU-hours."]}}